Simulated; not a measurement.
{"series": "Films of SnP (space group Fm-3m) with diffuse faces", "what_changes": "the face and the current's direction", "about": "These values are gathered from the members' own records, and the series may have further members that aren't given here. A pair of members is compared in the methods that have both. The methods disagree on it if two put it in opposite orders, each by more than any stated margin, and it's otherwise too close to tell if one is within that margin. Signs are counted likewise. A percentage is null where the mean size is within the margin. Agreement between methods doesn't show that they're right.", "quantities": [{"quantity": "the resistivity at 10 nm and 295 K, in µΩ cm", "methods_and_checks": ["Plane-wave PAW DFT, on perfect crystals, each at its functional's own 0 K lattice. Each film or square line is a flawless single crystal at 295 K, with the bulk's bands, and with walls that are assumed to scatter every electron diffusely. Grain boundaries, liners, surface states and confinement are left out, so the narrowest widths only show that model's limit. It's solved in the relaxation-time approximation, in which each state takes the transport time of the nearest patch of the Fermi surface in the bulk's full Boltzmann solution for scattering by phonons. A mean is over 192 evenly spread orientations, as for long grains in series. This model passed its lab check on elemental metals' films. With diffuse faces the main method differed from 16 measured rises in resistivity of thin single-crystal films, of 6 elemental metals and nearly all from one laboratory, by 39% on average (12 too low), where our limit for passing is 50%, and gave about half of the one magnet's. It differed from 12 less certain values by a factor of 1.5 on average. An earlier study of this model missed a stricter limit on more films. Lines are unchecked. No compound has a firm check. The indices count a conventional cell whose a, b and c are 5.55, 5.55 and 5.55 Å."], "members": [{"member": "(001), with the current along [110]", "r²SCAN": 11.5, "PBEsol": 9.21, "RPBE": 13.2, "r²SCAN with spin–orbit coupling": 11.7}, {"member": "(001), with the current at right angles to [110]", "r²SCAN": 11.5, "PBEsol": 9.21, "RPBE": 13.2, "r²SCAN with spin–orbit coupling": 11.7}, {"member": "(110), with the current along [1-10]", "r²SCAN": 16.3, "PBEsol": 14.1, "RPBE": 18.0, "r²SCAN with spin–orbit coupling": 16.5}, {"member": "(110), with the current at right angles to [1-10]", "r²SCAN": 12.0, "PBEsol": 9.68, "RPBE": 13.7, "r²SCAN with spin–orbit coupling": 12.3}, {"member": "(111), with the current along [10-1]", "r²SCAN": 15.0, "PBEsol": 12.8, "RPBE": 16.7, "r²SCAN with spin–orbit coupling": 15.2}, {"member": "(111), with the current at right angles to [10-1]", "r²SCAN": 15.0, "PBEsol": 12.8, "RPBE": 16.7, "r²SCAN with spin–orbit coupling": 15.2}], "agreement": {"margin": 0.1, "all methods": {"on_each_member's_sign": {"agree": 6, "disagree": 0}, "on_each_pair's_order": {"agree": 13, "disagree": 0, "too_close_to_tell": 2}}, "PBEsol against r²SCAN": {"on_each_member's_sign": {"agree": 6, "disagree": 0}, "on_each_pair's_order": {"agree": 13, "disagree": 0, "too_close_to_tell": 2}, "mean_difference": -2.25, "mean_absolute_difference_as_percent_of_the_mean_size": 16.6, "mean_absolute_difference_in_changes_between_members_as_percent_of_their_mean_size": 2.6}, "RPBE against r²SCAN": {"on_each_member's_sign": {"agree": 6, "disagree": 0}, "on_each_pair's_order": {"agree": 13, "disagree": 0, "too_close_to_tell": 2}, "mean_difference": 1.7, "mean_absolute_difference_as_percent_of_the_mean_size": 12.5, "mean_absolute_difference_in_changes_between_members_as_percent_of_their_mean_size": 0.0}, "r²SCAN with spin–orbit coupling against r²SCAN": {"on_each_member's_sign": {"agree": 6, "disagree": 0}, "on_each_pair's_order": {"agree": 13, "disagree": 0, "too_close_to_tell": 2}, "mean_difference": 0.217, "mean_absolute_difference_as_percent_of_the_mean_size": 1.6, "mean_absolute_difference_in_changes_between_members_as_percent_of_their_mean_size": 1.3}}}]}